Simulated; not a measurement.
{"formula": "Y3Mg3Ag2Zn", "space_group": "P-62m", "property": "orbital make-up of the electronic states", "method": {"name": "r²SCAN, with Löwdin's projections of the states", "program": "our DFT code", "known_error": "In our tests on 61 crystals, our DFT code and VASP agreed within 0.05 eV on a centre and 1 point on a share nine times in ten, but another choice of orbitals often changes a share by 10 to 60% of itself, and typically moves a centre by 0.1 eV, or by 0.3 for an early metal's d and 0.7 for a metal's p."}, "notes": ["Our DFT code projects the states on free atoms' orbitals, made orthogonal by Löwdin's method, and our own script averages over energy, so counts and shares are approximate.", "A shell's centre is the mean energy of the middle 80% of its filled states, over all its element's atoms, and its marks are the means around their 10% and 90% points. Its count includes its share of the bonds, so a formally empty shell has one too.", "In our tests against measurement (in arXiv:1505.05245 and arXiv:2007.11150), r²SCAN put the d states of Zn and Cd 1.6 to 3.2 eV too high.", "Energies are from the Fermi level, and states are counted down to −12 eV, or −17 for Y 4d and Zn 3d. A shell may have gaps between its marks, so its centre is a mean and needn't be a level. Weight in a distant band can pull a mark far out, and the centre too.", "Densities of states are of both spins, and are converged to about 5%, except beside narrow peaks and in dips. Those at the Fermi level are averaged over about 0.1 eV, so beside a steep edge they take in its tail.", "The d shell of Y is wide enough to take in part of the neighbours' states, so its weight in the filled states and at the Fermi level can be too high."], "caution": "Some of these results are doubtful; see the notes after them.", "values": {"filled_shells": {"Y 4d": {"electrons_per_atom": 2.3, "centre_eV": -1.54, "lower_mark_eV": -4.6, "upper_mark_eV": -0.2}, "Ag 4d": {"electrons_per_atom": 9.7, "centre_eV": -5.32, "lower_mark_eV": -5.5, "upper_mark_eV": -5.1}, "Zn 3d": {"electrons_per_atom": 10.0, "centre_eV": -7.41, "lower_mark_eV": -7.5, "upper_mark_eV": -7.3}}, "states_at_the_fermi_level_per_eV_per_atom": 0.68, "mean_states_per_eV_per_atom_in_ranges_from_the_fermi_level": {"−1.5 to 0 eV": 0.56, "−0.3 to 0 eV": 0.72, "0 to 0.3 eV": 0.75, "0 to 1.5 eV": 0.68}, "shares_at_the_fermi_level_percent": {"Y 4d": 58, "Ag 4d": 1, "the rest": 40}, "states_at_the_fermi_level_per_eV_per_atom_of_its_element": {"Y 4d": 1.19, "Ag 4d": 0.045, "Zn 3d": 0.006}}, "structure": {"cell": {"a": 7.683, "c": 4.086}, "sites": [["Y", "3f", 0.4103, 0, 0], ["Mg", "3g", 0.757, 0, 0.5], ["Ag", "2d", "1/3", "2/3", 0.5], ["Zn", "1a", 0, 0, 0]], "relaxed_in": "r²SCAN", "starting_structure": "a calculated one from the Open Quantum Materials Database"}, "ground_state": {"method": "r²SCAN", "program": "our DFT code", "energy_above_hull_meV_per_atom": 7, "magnetic_order": "none"}, "notes_on_the_results": {"notes": ["Within 1.5 eV of the Fermi level the density of states, per eV and atom and averaged over about 0.1 eV, is highest (0.95) at −0.35 eV. It stays above half of that from −0.88 to +0.72 eV. Within 1.5 eV of the Fermi level it is lowest (0.23) at the lower end of that range.", "The rest of the states lies in shells that aren't named, such as most elements' outer s, or in no orbital, as between the atoms. At the Fermi level it is so large that the named shells are a poor description. Most metals' empty p shells aren't projected on, so their neighbours' counts and shares take in part of that weight."]}, "run_times": {"this_property": ["Our DFT code, r²SCAN single point with density of states (9 atoms, 324 k-points, 1,600-point k-mesh for the density of states): 23 s on 16 vCPUs (AMD EPYC)."]}}